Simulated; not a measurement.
{"formula": "BaYCuFeO5", "space_group": "P4mm", "property": "magnetic ordering temperature, exchange couplings and magnons", "method": {"name": "r²SCAN linear response, with a classical Monte Carlo", "program": "The DFT code and UppASD 6.0.2"}, "notes": ["The spins are turned slightly, with all the electrons free to relax, and the energy is mapped on E = −Σ J e·e over pairs of unit vectors, so a positive J favours parallel spins.", "The magnons are from linear spin-wave theory without anisotropy.", "The response leaves out the U with which the crystal was relaxed.", "The Curie–Weiss temperature is much rougher than an ordering temperature, and can have the wrong sign where couplings compete.", "A coupling's neighbours are the number of such pairs that an atom of its first site has, on average.", "An element's sites are numbered as they come in the structure.", "The remaining notes are on the crystal's structure and ground state.", "r²SCAN+U can choose the wrong magnetic order, or give one to a crystal that really has none."], "caution": "Some of these results are doubtful; see the notes after them.", "values": {"neel_temperature_K": 416, "mean_field_temperature_K": 782, "curie_weiss_temperature_K": -793, "model_keeps_the_order": true, "magnon_bandwidth_meV": 457, "fastest_magnon_speed_km_per_s": 44, "slowest_magnon_speed_km_per_s": 14, "mean_spins_with_what_they_induce_μB": {"Cu": 0.64, "Fe": 4.73}, "chief_couplings": [{"pair": "Cu–Fe", "distance_Å": 3.53, "neighbours": 1, "spins": "opposed", "J_meV": 0.9}, {"pair": "Cu–Fe", "distance_Å": 4.25, "neighbours": 1, "spins": "parallel", "J_meV": 4.4}, {"pair": "Cu–Cu", "distance_Å": 3.86, "neighbours": 4, "spins": "opposed", "J_meV": -21.0}, {"pair": "Cu–Cu", "distance_Å": 5.46, "neighbours": 4, "spins": "parallel", "J_meV": 5.9}, {"pair": "Cu–Cu", "distance_Å": 7.72, "neighbours": 4, "spins": "parallel", "J_meV": -4.9}, {"pair": "Fe–Fe", "distance_Å": 3.86, "neighbours": 4, "spins": "opposed", "J_meV": -50.7}, {"pair": "Fe–Fe", "distance_Å": 5.46, "neighbours": 4, "spins": "parallel", "J_meV": -1.0}]}, "measured": ["Measured on BaYCuFeO5 (double perovskite): Néel temperature 450 K (oxygen content 5+delta).", "Measured on BaYCuFeO5 (phase not stated): Néel temperature 446 K."], "structure": {"cell": {"a": 3.859, "c": 7.781}, "sites": [["Ba", "1a", 0, 0, 0], ["Y", "1a", 0, 0, 0.4673], ["Cu", "1b", 0.5, 0.5, 0.2576], ["Fe", "1b", 0.5, 0.5, 0.711], ["O", "1b", 0.5, 0.5, 0.9489], ["O", "2c", 0.5, 0, 0.2803], ["O", "2c", 0.5, 0, 0.6439]], "relaxed_in": "r²SCAN+U (U = 2.5 eV on Fe)", "starting_structure": "a calculated one from the Materials Project"}, "ground_state": {"method": "r²SCAN+U", "program": "dft", "energy_above_hull_meV_per_atom": 0, "magnetic_order": "antiferromagnetic"}, "notes_on_the_results": {"notes": ["In this calculation it is an insulator. The moment on O1 (0.27 μB) counts as induced, and not as a spin. Induced moments are by Hirshfeld's partitioning.", "All of one atom's couplings add up to: Cu +107, Fe +208 meV. In such a sum each counts as positive where it favours this order. The model fades them out between 7 and 14 Å, and each sum is of the faded ones, though the chief couplings are given whole. In the model, parallel spins lie 150 meV per spin above this order, with the structure held.", "In the model this order is stable against every small turn, so no spiral, canting or other order lies lower.", "In one direction its order has next to no stiffness, since its layers or chains are hardly coupled or since couplings cancel, and a lone layer or chain of such spins never quite orders. So the Monte Carlo's figure is only an estimate: the temperature at which the order spreads across the finite sample that was simulated, or across one of its layers. Whether and where the real crystal orders would depend on its anisotropy and on quantum fluctuations, which are left out.", "The response is on a k-mesh of 147 points, with a smearing of 0.05 eV.", "With the same couplings, quantum spins that all had one S would have mean-field and Curie–Weiss temperatures (S + 1)/S times as large as these classical ones. But the model's moments differ in size, and if the real spins do too, no such factor holds.", "For Cr, Mn, Fe and Ni, r²SCAN's couplings are usually too strong (judging by Alaei et al., arXiv:2504.15764). Classical spins order too low, which partly hides that in the temperature.", "On Cu, r²SCAN's magnons are probably too high, as Sr₂CuO₂Cl₂'s are by nearly half.", "The remaining notes are on the crystal's structure and ground state.", "The crystal has moments on Cu, which has no U, and in our tests on such compounds the gap in r²SCAN+U was typically a third of HSE06's."]}, "run_times": {"this_property": ["r²SCAN single point (18 atoms, 75 k-points, spin-polarised, light settings): 22 s on 4 vCPUs (AMD EPYC).", "r²SCAN single point with exchange couplings (18 atoms, 147 k-points, spin-polarised): 4.3 min on 16 vCPUs (Intel Xeon).", "UppASD, classical Heisenberg Monte Carlo temperature scan with the model's ground state and spin waves (4 spins and 396 couplings per cell, supercells of some thousands of spins): 3.2 min on 2 vCPUs (AMD EPYC).", "Together these used 77 vCPU-minutes."]}}